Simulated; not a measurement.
{"formula": "MgMoO4", "space_group": "P2/c", "property": "relaxed structure and ground state", "method": {"name": "PBE", "program": "dft", "in_general": "The crystal is relaxed with density functional theory in a plane-wave PAW code, using PBE, a GGA functional, with spin. DFT starts from a learned potential's guess (PET-MAD or PET-OMat) where that lies near the starting structure, and from the starting structure too where the guess goes far. A few collinear magnetic orders are tried wherever a moment survives, and the relaxation keeps the starting symmetry unless such an order lowers it. All this is at 0 K, for perfectly ordered crystals, without zero-point energy, spin–orbit coupling, a Hubbard U or long-range dispersion forces.", "caveats": ["This is the dense wolframite form. The usual form is in C2/m, and is calculated apart."]}, "values": {"volume_Å3_per_atom": 11.24, "density_g_per_cm3": 4.54, "formation_energy_eV_per_atom": -2.277, "band_gap_eV": 2.51, "least_direct_gap_eV": 2.56, "magnetic_order": "none"}, "structure": {"cell": {"a": 4.74, "b": 5.775, "c": 4.929, "beta": 90.12}, "sites": [["Mg", "2e", 0, 0.179, 0.25], ["Mo", "2f", 0.5, 0.6881, 0.25], ["O", "4g", 0.2443, 0.1239, 0.5987], ["O", "4g", 0.2849, 0.393, 0.0586]], "relaxed_in": "PBE", "starting_structure": "a calculated one from the Materials Cloud three-dimensional crystals database, as copied in the data set Massive Atomic Diversity", "before_relaxation": {"space_group": "P2/c", "cell": {"a": 4.697, "b": 5.69, "c": 4.884, "beta": 90.06}, "sites": [["Mg", "2e", 0, 0.1768, 0.25], ["Mo", "2f", 0.5, 0.6878, 0.25], ["O", "4g", 0.2428, 0.1214, 0.599], ["O", "4g", 0.2844, 0.3942, 0.0609]]}}, "notes_on_the_results": {"notes": ["Relaxed MgMoO₄: space group P2/c, 12 atoms in the primitive cell, 11.24 Å³ per atom, 4.54 g/cm³", "Neighbours: Mg has 6 O (2 at 2.06, 2 at 2.09 and 2 at 2.23 Å) [MgO₆ octahedron, angles 76 to 106°]. Mo has 6 O (2 at 1.79, 2 at 1.89 and 2 at 2.20 Å) [MoO₆ octahedron, uneven bonds, angles 73 to 105°]. O1 has 1 Mo at 1.79 Å and 2 Mg at 2.09 and 2.23 Å. O2 has 2 Mo at 1.89 and 2.20 Å and 1 Mg at 2.06 Å. The shortest Mg–Mg distance is 3.22 Å, Mo–Mo 3.29 Å and Mg–Mo 3.50 Å.", "Formation energy: −2.277 eV per atom, from hcp Mg (space group P6_3/mmc), bcc Mo (space group Im-3m) and O₂ molecules.", "Magnetism: no moments survive from a start with parallel spins.", "Band gap (PBE): 2.51 eV, indirect, from the zone-boundary point k = (0.5, 0, 0) to the zone-boundary point k = (0, 0.5, 0). The least direct gap is 2.56 eV, at the zone-boundary point k = (0, 0.5, 0). Here k is in the reciprocal axes of the conventional cell."]}, "run_times": {"this_calculation": ["PBE single point, 2 runs (12 atoms): 16 s (72 k-points, spin-polarised) and 19 s (300 k-points) on 4 vCPUs (Intel Xeon).", "PBE relaxation (12 atoms, 72 k-points, 7 steps): 20 s on 4 vCPUs (Intel Xeon).", "PBE single point with band energies, 3 runs (12 atoms, 72 k-points): from 7 s (bands at 20 k-points) to 17 s (bands at 139 k-points) on 4 vCPUs (Intel Xeon), summing to 32 s.", "Together these used 5.8 vCPU-minutes."]}}